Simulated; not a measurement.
{"formula": "Y2Ni3CuAs4", "space_group": "P-4m2", "property": "relaxed structure and formation energy", "method": {"name": "r²SCAN", "program": "dft", "known_error": "On compounds other than oxides and halides in our tests, it missed measured formation enthalpies by 0.06 eV per atom and volumes by 1.6% on average. Its competing phases and elements may have used any of our builds. Put on one zero, their energies agreed within 0.13 meV per atom in nine of ten, but about one magnetic run in fifty ended in another state."}, "notes": ["A learned potential took the relaxation's first steps, and DFT finished it. No distortion of lower symmetry was looked for, except any that an order of spins or orbitals brings, so the crystal may be unstable against one.", "The hull is built from a list of measured and predicted phases of these elements, in the same method. Most of those were relaxed by a learned potential and then loosely by DFT, which in a few left the potential's cell as it was.", "In our tests the cohesive energies of 22 transition metals missed by 0.4 eV per atom on average, and a compound carries its elements' errors in proportion.", "The states at the Fermi level are averaged over about 0.1 eV.", "A label such as Ni1 counts that element's sites, in the structure's order.", "Our list of phases has no other structure of this formula, so none was compared."], "values": {"formation_energy_eV_per_atom": -0.797, "energy_above_hull_meV_per_atom": 80, "cohesive_energy_eV_per_atom": 4.55, "band_gap_eV": 0.0, "states_at_fermi_level_per_eV_per_atom": 0.34, "unenhanced_sommerfeld_coefficient_mJ_per_K2_per_mol_of_atoms": 0.8, "density_g_per_cm3": 7.37, "volume_Å3_per_atom": 16.17, "magnetic_order": "none", "dimensions_of_bonding": 3, "is_polar": false, "nearest_neighbours_Å": {"Ni–As": 2.32, "Cu–As": 2.43, "Y–As": 3.12}, "neighbours": {"Y": "8 As (4 at 3.12 and 4 at 3.13 Å), 6 Ni (2 at 3.14 and 4 at 3.18 Å) and 2 Cu at 3.14 Å [1 more As at 3.64 Å]", "Ni1": "4 As at 2.43 Å, 4 Cu at 2.93 Å and 4 Y at 3.14 Å [NiAs₄ tetrahedron, angles 106 to 117°]", "Ni2": "5 As (1 at 2.32 and 4 at 2.35 Å) and 4 Y at 3.18 Å [distorted NiAs₅ square pyramid]", "Cu": "4 As at 2.43 Å, 4 Ni at 2.93 Å and 4 Y at 3.14 Å [CuAs₄ tetrahedron, angles 106 to 117°]", "As1 and As2": "4 Ni at 2.35 Å and 4 Y at 3.13 Å", "As3": "3 Ni (1 at 2.32 and 2 at 2.43 Å), 2 Cu at 2.43 Å and 4 Y at 3.12 Å"}, "shortest_distances_of_other_pairs_Å": {"Ni–Ni": 3.68}, "lowest_mixture_of_other_formulas": [{"formula": "Ni11As8", "space_group": "P4_12_12", "share_of_atoms": 0.435, "formation_energy_eV_per_atom": -0.309, "structure_is_from": "the Materials Project"}, {"formula": "YAs", "space_group": "Fm-3m", "share_of_atoms": 0.371, "formation_energy_eV_per_atom": -1.816, "structure_is_from": "the Materials Project"}, {"formula": "Cu", "share_of_atoms": 0.1}, {"formula": "Y6Ni20As13", "space_group": "P-6", "share_of_atoms": 0.094, "formation_energy_eV_per_atom": -0.731, "structure_is_by_analogy": true}], "energy_above_that_mixture_meV_per_atom": 80}, "structure": {"cell": {"a": 4.143, "c": 9.417}, "sites": [["Y", "2g", 0, 0.5, 0.251], ["Ni", "1a", 0, 0, 0], ["Ni", "2g", 0, 0.5, 0.618], ["Cu", "1b", 0.5, 0.5, 0], ["As", "1c", 0.5, 0.5, 0.5], ["As", "1d", 0, 0, 0.5], ["As", "2g", 0, 0.5, 0.8644]], "relaxed_in": "r²SCAN", "before_relaxation": {"source": "a calculated one from the Alexandria database", "space_group": "P-4m2", "cell": {"a": 4.151, "c": 9.607}, "sites": [["Y", "2g", 0, 0.5, 0.25], ["Ni", "1a", 0, 0, 0], ["Ni", "2g", 0, 0.5, 0.6214], ["Cu", "1b", 0.5, 0.5, 0], ["As", "1c", 0.5, 0.5, 0.5], ["As", "1d", 0, 0, 0.5], ["As", "2g", 0, 0.5, 0.8643]]}}, "notes_on_the_results": {"notes": ["Through its 8 As, Y shares faces with 4 Y and 5 Ni, edges with 4 Y, 2 Ni and 2 Cu, and corners with 4 Y, 8 Ni and 4 Cu. Through its 4 As, Ni1 shares edges with 4 Y and 4 Cu, and corners with 8 Y and 8 Ni (Ni–As–Ni 117 to 122°). Through its 5 As, Ni2 shares faces with 5 Y, edges with 4 Ni, and corners with 4 Y, 6 Ni (Ni–As–Ni 122 to 124°) and 2 Cu. Through its 4 As, Cu shares edges with 4 Y and 4 Ni, and corners with 8 Y, 4 Ni and 4 Cu (Cu–As–Cu 117°).", "The formation energy is relative to hcp Y (ferromagnetic in r²SCAN, unlike the real metal; the moments lower that metal by about 40 meV per Y atom), ferromagnetic fcc Ni, fcc Cu and black As (not its usual form).", "No lower state came from starting with parallel spins."]}, "run_times": {"relaxation_and_ground_state": ["The learned potential PET-OMat, first guess at the structure, which DFT may not use (10 atoms): 11 s on 4 vCPUs (AMD EPYC).", "r²SCAN single point, 5 runs (10 atoms): from 19 s (196 k-points, light settings) to 45 s (576 k-points) on 4 vCPUs (Intel Xeon), summing to 2.6 min.", "r²SCAN relaxation (10 atoms, 256 k-points, 6 steps): 19 s on 16 vCPUs (Intel Xeon).", "r²SCAN single point with band energies (10 atoms, 294 k-points, bands at 144 k-points): 19 s on 16 vCPUs (Intel Xeon).", "Together these used 21 vCPU-minutes."]}}